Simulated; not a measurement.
{"formula": "C16H16O5", "space_group": "P2_1", "property": "refractive index and optical absorption", "method": {"name": "r²SCAN+rVV10 by independent particles, moved to HSE06's gap, without excitons, local fields, phonons or spin–orbit coupling", "program": "dft", "known_error": "In our tests on three crystals of molecules or rare-gas atoms the refractive index was 6 to 9% too high, partly because their relaxed cells are denser than the measured ones."}, "notes": ["Local fields, which are strong in a molecule or a molecular ion, would lower the index most along its bonds, and can halve the birefringence, though they hardly changed a carbonate's.", "The onsets rest on HSE06's gap, which is too narrow in such crystals, and leave out excitons, which lower a real edge and so take back much of that error, or reverse it. In our two tests, that gap lay 0.3 and 0.4 eV above the measured edge of absorption.", "Coordinates of k are in the reciprocal axes of the conventional cell.", "The remaining notes are on the crystal's structure and ground state.", "In a crystal of molecules, the gap in r²SCAN+rVV10 was typically 35 to 45% narrower than by G₀W₀ in our tests."], "structure": {"cell": {"a": 7.897, "b": 6.011, "c": 13.617, "beta": 90.11}, "sites": [["C", "2a", 0.0295, -0.0013, 0.0876], ["C", "2a", 0.0363, 0.0969, 0.6967], ["C", "2a", 0.086, 0.4562, 0.3621], ["C", "2a", 0.0949, 0.1611, 0.2316], ["C", "2a", 0.1161, 0.5701, 0.869], ["C", "2a", 0.1376, 0.5328, 0.4538], ["C", "2a", 0.1564, 0.2598, 0.3223], ["C", "2a", 0.165, 0.0558, 0.1524], ["C", "2a", 0.2117, 1, 0.7043], ["C", "2a", 0.2613, 0.4163, 0.5058], ["C", "2a", 0.2896, 0.1561, 0.3738], ["C", "2a", 0.298, 0.5545, 0.8945], ["C", "2a", 0.3398, 0.2317, 0.4657], ["C", "2a", 0.3947, 0.774, 0.9098], ["C", "2a", 0.4339, 0.9078, 0.8176], ["C", "2a", 0.4238, 0.5722, 0.1676], ["H", "2a", 0.0117, 0.6272, 0.2293], ["H", "2a", 0.0373, 0.9126, 0.0181], ["H", "2a", 0.0493, 0.2593, 0.6612], ["H", "2a", 0.084, 0.6841, 0.4842], ["H", "2a", 0.2977, 0.021, 0.1433], ["H", "2a", 0.2797, 0.6337, 0.6113], ["H", "2a", 0.3058, 0.4557, 0.9617], ["H", "2a", 0.3288, 0.8817, 0.9622], ["H", "2a", 0.3072, 0.4832, 0.1497], ["H", "2a", 0.3628, 0.4589, 0.8372], ["H", "2a", 0.4012, 0.6697, 0.2336], ["H", "2a", 0.4367, 0.1446, 0.5068], ["H", "2a", 0.4748, 0.9532, 0.3657], ["H", "2a", 0.4624, 0.7975, 0.7561], ["H", "2a", 0.4532, 0.6849, 0.1071], ["H", "2a", 0.5168, 0.7317, 0.9431], ["O", "2a", 0.0775, 0.6664, 0.7812], ["O", "2a", 0.2804, 0.0322, 0.7925], ["O", "2a", 0.283, 0.9045, 0.6372], ["O", "2a", 0.3111, 0.4778, 0.598], ["O", "2a", 0.3671, 0.98, 0.3316]], "relaxed_in": "r²SCAN+rVV10", "starting_structure": "a measured one from the Crystallography Open Database"}, "values": {"refractive_index_at_long_wavelengths": 1.76, "electronic_permittivity": 3.09, "refractive_index_at_589_nm": 1.81, "refractive_index_at_589_nm_by_polarisation": {"at 30° from a": 1.72, "along b": 1.72, "at 30° from c": 1.97}, "birefringence_at_long_wavelengths": 0.203, "birefringence_at_589_nm": 0.253, "abbe_number": 18, "onset_of_direct_absorption_at_1_per_μm_eV": 4.11, "onset_above_band_gap_eV": 0.04, "onset_of_direct_absorption_at_10_per_μm_eV": 4.12, "direct_absorption_at_589_nm_per_μm": 0, "efficiency_of_an_ideal_solar_cell_0.5_μm_thick_by_direct_absorption_percent": 0.0}, "ground_state": {"method": "r²SCAN+rVV10", "program": "dft", "energy_above_hull_meV_per_atom": 195, "magnetic_order": "none"}, "notes_on_the_results": {"notes": ["Every transition is moved up by 0.75 eV, which makes the least direct gap 4.11 eV, as in HSE06. The band gap in HSE06 is 4.08 eV, and without phonons nothing is absorbed between the two.", "The transition across r²SCAN+rVV10's least direct gap, at the zone-boundary point k = (0.5, 0, 0), is allowed: its Kane energy 2|p|²/m is 1.45 eV, as a mean over polarisations. That is summed over the 2 transitions within about 0.03 eV of the lowest. Another strong transition lies only 0.12 eV higher, and isn't counted.", "Some polarisation reaches 1 per μm at 4.11 eV, and at 4.55 eV all of them do, a spread of 0.44 eV. The first polarisation lies at 30° from c and the last at 27° from a, 87° apart.", "Up to 11 eV, the mean ε₂, smoothed by 0.1 eV, has 7 peaks, of which the lowest in energy and the most prominent are 6.1 at 4.2 eV, 1.5 at 5.2 eV, 2.3 at 6.0 eV and 1.5 at 7.3 eV."]}, "run_times": {"this_property": ["HSE06 single point with band energies (74 atoms, 8 k-points, bands at 4 k-points): 84 s on 16 vCPUs (Intel Xeon).", "r²SCAN+rVV10 single point with independent-particle optics (74 atoms, 24 k-points, 12-point k-mesh for the optics, 276 bands, k·p interpolation between the k-points): 55 s on 16 vCPUs (Intel Xeon).", "r²SCAN+rVV10 single point with independent-particle optics (74 atoms, 24 k-points, 1 k-point for the optics, 100 empty bands): 79 s on 16 vCPUs (Intel Xeon).", "Together these used 58 vCPU-minutes."]}}